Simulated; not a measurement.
{"material": "amorphous SiO₂/largely crystalline HfO₂ with an oxide layer of 75% W and 25% Mo", "family": "dipole layers between amorphous silica and largely crystalline hafnia", "design": {"dopant": "W", "codopant": "Mo", "share": 25}, "added_cations_1e14_per_cm2": {"Mo": 1.81, "W": 5.44}, "method": "Learned potentials made this structure. NEP89 quenched the two films, and PET-MAD relaxed them, and then, with every mass set to 25 u, melted the middle of the stack at 5000 K, held it at 3200 K for 4.5 ps, cooled it to 1400 K in 9 ps and then to 100 K, and relaxed it. r²SCAN at 500 eV (PAW, Γ point, dipole correction) then relaxed it for up to 12 steps, towards 0.12 eV/Å. Atoms tagged 0 stayed where the potentials put them, and those tagged 2 moved as one body. The undoped stacks' and crystalline oxides' values were calculated beforehand in the DFT code, with the same PAW files. A threshold shift is the vacuum step of a blank, which is the same stack with a layer of HfO₂, less this stack's.", "check_against_measurements": "This method missed its check: for six elements, differences between mean shifts were 0.32 V off, where 0.25 was allowed and predicting no change gives 0.44. That supports a large change's direction, and not its size. The other quantities are unchecked. No measured shift was compared for Mo. No measured shift was compared for W.", "limits": "There is no silicon channel, gate metal or fixed charge, and the layer was put at the interface by hand. The potentials have no explicit long-range electrostatics. PET-MAD's energies favour large dipoles more than r²SCAN's do, so it probably exaggerates differences between layers. The slab's free faces can set its gap. The melt's height is fixed by an assumed volume for each oxide, which the added thickness mostly repeats.", "note": "This is one small glass. Its step scatters from glass to glass by 0.6 to 1.2 V, depending on the layer, so only the mean of many is a prediction. A state's shares are as the DFT code divides it among the atoms, and another division would give other shares.", "zero_of_the_shifts": "The blank only adds HfO₂ to HfO₂, which should shift nothing, yet its vacuum step lies 0.26 ± 0.05 V from that of the stack with no layer, for an unknown cause. So the zero of these shifts is unsure by about that much, and those from the blank were mostly more negative than the measured ones. This layer's mean shift is negative from the blank and positive from the stack with no layer, so the calculation doesn't show which way it moves a threshold.", "threshold_shift_of_all_cells_V": {"mean": -0.197, "standard_error": 0.074, "cells": 125, "mean_from_the_stack_with_no_layer": 0.069}, "r2SCAN": {"vacuum_step_hafnia_less_silica_eV": -2.353, "slab_gap_eV": 1.967, "highest_filled_state_shares": {"O": 0.97, "Si": 0.03, "Hf": 0.0, "W": 0.0, "Mo": 0.0}, "lowest_empty_state_shares": {"O": 0.37, "Si": 0.0, "Hf": 0.03, "W": 0.0, "Mo": 0.6}, "threshold_shift_V": 1.385, "largest_force_left_eV_per_angstrom": 0.113, "dopants": {"Mo": {"effective_coordination_number": 4.49, "oxygen_bond_angstrom": 1.845, "share_of_its_oxygens_on_Si": 0.0, "share_of_its_oxygens_on_Hf": 0.6}, "W": {"effective_coordination_number": 4.76, "oxygen_bond_angstrom": 1.85, "share_of_its_oxygens_on_Si": 0.07, "share_of_its_oxygens_on_Hf": 0.67}}, "Si_O_Si_bridges": 47, "oxygens_on_one_Si": 2, "O_O_bonds": 0}, "structure_from_the_learned_potentials": {"cell_angstrom": [10.5, 10.5, 31.0], "elements": "O O O Si O O Si O O Si Si Si O O Si Si O Si O Si O Si Si Si O O Si O Si O O O Si Si O O Si O O Si O O Si O O O O O O O O O O Si O Si Si O O Si O O O O O O O O Si O O O O Hf Hf O O O O O O O O Hf Hf O O Hf O O O Hf O O O O Hf Hf O O O O Hf O Hf O O O Hf O Hf Hf O O O O O Hf Hf Hf O O O Hf Hf O O Hf O Hf O O O Hf O Hf O O O O Hf O Hf O O W O O O O O W O O O O O O Mo O W O O O O O O W O W O O Mo O O W", "tags": "01101111001111000100001000001101110101111011110100001100111001111000101021211221222121121211111111222211122221221211122112212211122222112112221111111111111111111111111111111111", "positions_angstrom": [[9.99, 1.163, 5.431], [6.644, 1.505, 10.638], [3.962, 8.052, 13.584], [6.334, 0.602, 7.221], [10.061, 8.254, 9.399], [7.892, 5.258, 12.491], [8.429, 3.873, 11.892], [0.341, 9.348, 11.492], [8.33, 4.993, 7.924], [7.31, 4.896, 9.188], [0.065, 1.621, 9.273], [4.162, 8.657, 9.814], [8.212, 9.728, 10.763], [0.726, 2.653, 10.279], [10.016, 8.405, 7.812], [2.273, 7.023, 7.041], [2.165, 5.665, 6.143], [7.546, 6.588, 11.66], [5.89, 4.426, 8.507], [10.462, 2.546, 6.22], [2.137, 4.033, 8.212], [7.879, 7.685, 5.998], [3.756, 3.527, 11.279], [8.198, 4.75, 6.307], [9.816, 9.944, 7.311], [5.176, 10.099, 6.669], [4.969, 8.501, 6.891], [7.59, 0.715, 6.202], [6.174, 2.191, 12.032], [7.132, 6.248, 10.095], [8.616, 7.689, 7.435], [5.248, 3.548, 11.962], [0.909, 3.838, 11.33], [9.489, 8.718, 10.847], [2.608, 6.528, 8.566], [8.029, 3.892, 10.286], [9.007, 10.452, 5.986], [7.314, 5.162, 15.84], [3.697, 4.699, 10.171], [7.703, 0.525, 9.941], [2.602, 0.076, 11.728], [3.49, 7.952, 6.446], [4.714, 7.163, 12.416], [8.889, 7.486, 11.681], [9.04, 1.359, 9.675], [3.782, 2.054, 10.55], [8.546, 9.016, 5.234], [10.033, 3.839, 12.183], [6.987, 0.029, 8.586], [0.841, 7.789, 7.09], [8.214, 6.169, 5.464], [1.482, 3.083, 5.859], [4.371, 7.504, 10.893], [4.072, 0.661, 11.341], [6.249, 7.796, 6.153], [5.566, 3.624, 7.108], [2.378, 5.152, 9.364], [6.321, 7.243, 12.492], [1.0, 0.321, 9.434], [2.477, 4.132, 6.627], [10.492, 2.224, 7.803], [7.608, 2.669, 12.656], [4.77, 10.057, 10.373], [2.548, 8.897, 9.729], [3.832, 5.811, 12.748], [5.664, 2.043, 7.421], [4.088, 3.887, 6.48], [4.992, 8.235, 8.48], [1.609, 9.895, 10.622], [6.736, 4.058, 6.06], [1.136, 5.188, 10.417], [9.41, 3.754, 5.877], [3.529, 0.416, 23.752], [8.954, 0.465, 21.692], [2.116, 5.672, 24.237], [2.485, 9.036, 22.199], [10.397, 7.599, 19.874], [8.737, 2.174, 25.717], [8.739, 9.17, 25.718], [5.001, 5.617, 21.614], [1.001, 0.423, 23.952], [6.252, 3.924, 23.952], [0.679, 9.173, 25.764], [1.111, 5.783, 20.221], [10.033, 0.422, 25.344], [5.109, 1.045, 12.573], [5.351, 7.436, 17.054], [2.117, 9.172, 24.237], [2.423, 2.106, 21.917], [8.738, 5.674, 25.719], [8.226, 9.695, 18.958], [9.082, 4.081, 21.599], [2.372, 10.346, 20.052], [2.527, 4.064, 19.938], [0.13, 3.914, 20.236], [5.07, 9.472, 18.761], [3.753, 7.394, 21.615], [6.483, 9.092, 20.272], [8.78, 7.417, 23.76], [3.487, 9.17, 25.71], [8.781, 0.418, 23.761], [0.679, 2.173, 25.765], [1.058, 2.209, 20.354], [9.741, 1.233, 19.566], [3.57, 3.286, 18.19], [6.253, 0.425, 23.952], [3.528, 3.92, 23.754], [1.0, 3.922, 23.949], [4.781, 7.422, 25.339], [2.424, 5.666, 22.028], [7.369, 9.174, 24.245], [2.115, 2.174, 24.237], [7.602, 9.118, 22.131], [5.927, 2.173, 25.765], [5.232, 7.291, 19.81], [6.802, 1.811, 18.642], [2.077, 3.774, 16.949], [4.78, 0.422, 25.337], [10.033, 3.922, 25.343], [8.673, 5.258, 17.596], [7.609, 2.277, 22.142], [1.002, 7.422, 23.951], [6.254, 7.424, 23.954], [3.767, 4.024, 21.589], [4.781, 3.922, 25.338], [5.927, 5.672, 25.766], [0.871, 5.804, 18.147], [6.705, 5.692, 20.226], [7.026, 0.525, 20.705], [7.367, 2.174, 24.244], [3.486, 2.171, 25.708], [3.488, 5.674, 25.709], [0.68, 5.671, 25.764], [10.033, 7.422, 25.343], [4.92, 9.161, 21.587], [9.153, 7.603, 21.707], [3.53, 7.418, 23.752], [5.05, 2.333, 22.034], [6.673, 5.514, 18.197], [8.778, 3.921, 23.761], [7.368, 5.673, 24.246], [5.927, 9.175, 25.765], [3.532, 0.196, 21.699], [2.712, 7.171, 19.894], [7.706, 7.507, 20.209], [9.557, 8.504, 18.502], [8.773, 5.366, 19.572], [5.069, 3.724, 16.804], [10.083, 9.385, 21.693], [2.094, 4.944, 14.647], [4.577, 0.995, 20.036], [6.24, 2.22, 20.649], [4.141, 1.345, 17.408], [8.936, 7.307, 17.332], [3.781, 5.749, 17.922], [7.709, 5.653, 22.091], [7.366, 3.68, 20.352], [4.987, 3.556, 19.826], [5.677, 5.36, 16.452], [8.652, 0.654, 16.71], [3.54, 0.139, 18.596], [2.172, 7.016, 15.96], [1.319, 7.157, 13.232], [10.147, 2.099, 21.908], [2.324, 3.569, 12.106], [8.992, 3.216, 17.638], [0.253, 9.414, 17.718], [8.526, 1.558, 18.144], [10.275, 5.856, 21.812], [2.691, 6.661, 14.09], [2.999, 8.984, 17.749], [2.244, 1.783, 18.721], [4.08, 7.522, 18.272], [4.668, 5.9, 15.167], [10.144, 5.148, 15.959], [1.341, 5.336, 16.392]]}, "structure_after_r2SCAN": {"cell_angstrom": [10.5, 10.5, 31.0], "elements": "O O O Si O O Si O O Si Si Si O O Si Si O Si O Si O Si Si Si O O Si O Si O O O Si Si O O Si O O Si O O Si O O O O O O O O O O Si O Si Si O O Si O O O O O O O O Si O O O O Hf Hf O O O O O O O O Hf Hf O O Hf O O O Hf O O O O Hf Hf O O O O Hf O Hf O O O Hf O Hf Hf O O O O O Hf Hf Hf O O O Hf Hf O O Hf O Hf O O O Hf O Hf O O O O Hf O Hf O O W O O O O O W O O O O O O Mo O W O O O O O O W O W O O Mo O O W", "tags": "01101111001111000100001000001101110101111011110100001100111001111000101021211221222121121211111111222211122221221211122112212211122222112112221111111111111111111111111111111111", "positions_angstrom": [[9.99, 1.163, 5.431], [6.656, 1.476, 10.658], [4.137, 8.201, 13.593], [6.334, 0.602, 7.221], [10.086, 8.257, 9.394], [7.855, 5.266, 12.484], [8.406, 3.879, 11.891], [0.358, 9.343, 11.493], [8.33, 4.993, 7.924], [7.31, 4.896, 9.188], [0.072, 1.622, 9.274], [4.167, 8.635, 9.823], [8.221, 9.698, 10.758], [0.728, 2.646, 10.296], [10.016, 8.405, 7.812], [2.273, 7.023, 7.041], [2.165, 5.665, 6.143], [7.594, 6.604, 11.63], [5.89, 4.426, 8.507], [10.462, 2.546, 6.22], [2.137, 4.033, 8.212], [7.879, 7.685, 5.998], [3.736, 3.506, 11.273], [8.198, 4.75, 6.307], [9.816, 9.944, 7.311], [5.176, 10.099, 6.669], [4.969, 8.501, 6.891], [7.59, 0.715, 6.202], [6.167, 2.186, 12.029], [7.147, 6.257, 10.084], [8.616, 7.689, 7.435], [5.226, 3.53, 11.952], [0.893, 3.846, 11.328], [9.514, 8.711, 10.839], [2.608, 6.528, 8.566], [8.009, 3.883, 10.29], [9.007, 10.452, 5.986], [7.858, 5.508, 16.133], [3.674, 4.704, 10.196], [7.714, 0.505, 9.94], [2.601, 0.069, 11.735], [3.49, 7.952, 6.446], [4.824, 7.235, 12.427], [8.97, 7.443, 11.656], [9.052, 1.345, 9.691], [3.764, 2.033, 10.551], [8.546, 9.016, 5.234], [10.012, 3.856, 12.178], [6.987, 0.029, 8.586], [0.841, 7.789, 7.09], [8.214, 6.169, 5.464], [1.482, 3.083, 5.859], [4.348, 7.48, 10.922], [4.072, 0.645, 11.35], [6.249, 7.796, 6.153], [5.566, 3.624, 7.108], [2.367, 5.152, 9.36], [6.421, 7.371, 12.436], [1.016, 0.326, 9.433], [2.477, 4.132, 6.627], [10.492, 2.224, 7.803], [7.588, 2.682, 12.669], [4.779, 10.026, 10.409], [2.558, 8.89, 9.734], [4.065, 5.891, 12.981], [5.664, 2.043, 7.421], [4.088, 3.887, 6.48], [4.992, 8.235, 8.48], [1.618, 9.894, 10.615], [6.736, 4.058, 6.06], [1.113, 5.188, 10.405], [9.41, 3.754, 5.877], [4.323, 0.543, 24.096], [9.749, 0.592, 22.031], [2.91, 5.8, 24.581], [3.238, 9.15, 22.534], [11.116, 7.74, 20.196], [9.531, 2.301, 26.061], [9.533, 9.297, 26.062], [5.76, 5.715, 21.931], [1.795, 0.55, 24.296], [7.046, 4.051, 24.296], [1.474, 9.301, 26.108], [1.865, 5.92, 20.495], [10.827, 0.549, 25.688], [5.102, 1.046, 12.58], [6.073, 7.66, 17.401], [2.912, 9.299, 24.581], [3.202, 2.272, 22.231], [9.532, 5.801, 26.063], [8.939, 9.842, 19.286], [9.828, 4.228, 21.916], [3.059, 10.563, 20.407], [3.273, 4.267, 20.235], [0.862, 4.046, 20.543], [5.767, 9.588, 19.144], [4.524, 7.507, 21.964], [7.233, 9.237, 20.632], [9.575, 7.544, 24.104], [4.281, 9.297, 26.054], [9.575, 0.545, 24.105], [1.473, 2.3, 26.109], [1.797, 2.341, 20.669], [10.509, 1.334, 19.897], [4.31, 3.481, 18.475], [7.047, 0.552, 24.296], [4.322, 4.047, 24.098], [1.794, 4.05, 24.293], [5.575, 7.55, 25.683], [3.198, 5.802, 22.365], [8.163, 9.301, 24.589], [2.91, 2.301, 24.58], [8.363, 9.222, 22.475], [6.721, 2.3, 26.109], [5.984, 7.441, 20.184], [7.495, 1.878, 19.034], [2.77, 3.962, 17.293], [5.574, 0.549, 25.681], [10.827, 4.049, 25.687], [9.191, 5.324, 17.901], [8.414, 2.403, 22.483], [1.796, 7.549, 24.295], [7.048, 7.551, 24.298], [4.495, 4.139, 21.909], [5.575, 4.049, 25.682], [6.722, 5.799, 26.11], [1.629, 6.005, 18.46], [7.439, 5.852, 20.542], [7.792, 0.647, 21.109], [8.162, 2.301, 24.588], [4.28, 2.298, 26.051], [4.282, 5.801, 26.053], [1.475, 5.798, 26.108], [10.827, 7.549, 25.687], [5.669, 9.29, 21.955], [9.909, 7.721, 22.042], [4.324, 7.545, 24.096], [5.828, 2.458, 22.411], [7.254, 5.572, 18.555], [9.572, 4.048, 24.105], [8.162, 5.8, 24.59], [6.721, 9.302, 26.109], [4.263, 0.312, 22.054], [3.48, 7.359, 20.22], [8.465, 7.66, 20.523], [10.226, 8.58, 18.817], [9.443, 5.475, 19.872], [5.651, 3.996, 17.019], [10.847, 9.496, 22.063], [2.543, 5.07, 14.934], [5.328, 1.069, 20.419], [6.983, 2.331, 21.013], [4.94, 1.516, 17.796], [9.55, 7.37, 17.699], [4.508, 6.009, 18.226], [8.492, 5.811, 22.429], [8.033, 3.83, 20.747], [5.662, 3.581, 20.161], [6.201, 5.679, 16.71], [9.291, 0.784, 17.031], [4.257, 0.342, 18.961], [2.583, 7.171, 16.178], [1.544, 7.231, 13.539], [10.952, 2.21, 22.245], [2.314, 3.596, 12.118], [9.609, 3.302, 18.049], [0.903, 9.443, 17.962], [9.214, 1.615, 18.509], [11.037, 5.979, 22.107], [2.994, 6.85, 14.311], [3.722, 9.208, 18.079], [2.99, 1.948, 19.011], [4.817, 7.762, 18.659], [5.186, 6.205, 15.432], [10.692, 5.149, 16.377], [1.908, 5.438, 16.682]]}, "run_times": ["melt and quench of 2 cells with the learned potential PET-MAD, 64 runs (176 atoms): 2,081 to 5,469 s each on 4 vCPUs (AMD EPYC, Intel Xeon).", "r²SCAN relaxation, 127 runs (176 atoms): 154 to 815 s each on 16 vCPUs (AMD EPYC, Intel Xeon).", "HSE06 single point, 4 runs (176 atoms): 682 to 804 s each on 16 vCPUs (AMD EPYC, Intel Xeon)."]}